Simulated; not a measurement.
{"formula": "Y2Pd3PtGa4", "space_group": "P-4m2", "property": "electric field gradients and quadrupole couplings", "method": {"name": "r²SCAN", "program": "dft", "known_error": "In our tests on 74 crystals, 83 quadrupole couplings of various elements lay typically 10% from the measured ones, and within 25% four times in five, though small ones can be far off."}, "notes": ["Spin–orbit coupling is left out, which can move the gradients at and beside Pt. In our tests it moved some heavy elements' by next to nothing, and Bi's in Bi₂Se₃ by over half."], "caution": "Some of these results are doubtful; see the notes after them.", "values": {"sites": null}, "structure": {"cell": {"a": 4.124, "c": 10.717}, "sites": [["Y", "2g", 0, 0.5, 0.2549], ["Pd", "1a", 0, 0, 0], ["Pd", "2g", 0, 0.5, 0.6384], ["Pt", "1b", 0.5, 0.5, 0], ["Ga", "1c", 0.5, 0.5, 0.5], ["Ga", "1d", 0, 0, 0.5], ["Ga", "2g", 0, 0.5, 0.8662]], "relaxed_in": "r²SCAN", "starting_structure": "a calculated one from the Alexandria database"}, "ground_state": {"method": "r²SCAN", "program": "dft", "energy_above_hull_meV_per_atom": 42, "magnetic_order": "none"}, "notes_on_the_results": {"notes": ["The gradients are for atoms at rest. Vzz is the tensor's principal value of largest size, in 10²¹ V/m², and η its asymmetry. A site's number counts its element's sites in the structure's order. None is given as a value, since a gradient at Pt didn't settle.", "The gradient at Pt didn't settle, since its Vzz of about +0.01 changes by 0.16 on a coarser mesh of k-points.", "Vzz at other sites: Y +3.33, Pd1 +2.32, Pd2 −1.26, Ga1 −4.30, Ga2 −4.13, Ga3 −4.39.", "At another element's site that isn't called unsure, a coarser mesh of k-points may change the gradient by up to a quarter, or by 0.04 × 10²¹ V/m² where it is small."]}, "run_times": {"this_property": ["r²SCAN single point with electric field gradients (10 atoms, 2,250 k-points, 800 eV cutoff): 2.0 min on 16 vCPUs (AMD EPYC).", "r²SCAN single point with electric field gradients (10 atoms, 968 k-points, 800 eV cutoff): 2.7 min on 4 vCPUs (AMD EPYC).", "Together these used 43 vCPU-minutes."]}}